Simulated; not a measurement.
{"formula": "Sc2CuZn", "space_group": "Fm-3m", "property": "orbital make-up of the electronic states", "method": {"name": "r²SCAN, with Löwdin's projections of the states", "program": "our DFT code", "known_error": "In our tests on 61 crystals, our DFT code and VASP agreed within 0.05 eV on a centre and 1 point on a share nine times in ten, but another choice of orbitals often changes a share by 10 to 60% of itself, and typically moves a centre by 0.1 eV, or by 0.3 for an early metal's d and 0.7 for a metal's p."}, "notes": ["Our DFT code projects the states on free atoms' orbitals, made orthogonal by Löwdin's method, and our own script averages over energy, so counts and shares are approximate.", "A shell's centre is the mean energy of the middle 80% of its filled states, over all its element's atoms, and its marks are the means around their 10% and 90% points. Its count includes its share of the bonds, so a formally empty shell has one too.", "In our tests against measurement (in arXiv:1505.05245 and arXiv:2007.11150), r²SCAN put the d states of Zn and Cd 1.6 to 3.2 eV too high.", "Energies are from the Fermi level, and states are counted down to −12 eV, or −17 for Sc 3d and Zn 3d. A shell may have gaps between its marks, so its centre is a mean and needn't be a level. Weight in a distant band can pull a mark far out, and the centre too.", "Densities of states are of both spins, and are converged to about 5%, except beside narrow peaks and in dips. Those at the Fermi level are averaged over about 0.1 eV, so beside a steep edge they take in its tail.", "The rest of the states lies in shells that aren't named, such as most elements' outer s, or in no orbital, as between the atoms. Most metals' empty p shells aren't projected on, so their neighbours' counts and shares take in part of that weight.", "The d shell of Sc is wide enough to take in part of the neighbours' states, so its weight in the filled states and at the Fermi level can be too high."], "structure": {"cell": {"a": 6.571}, "sites": [["Sc", "8c", 0.25, 0.25, 0.25], ["Cu", "4a", 0, 0, 0], ["Zn", "4b", 0.5, 0.5, 0.5]], "relaxed_in": "r²SCAN", "starting_structure": "a calculated one from the Materials Project"}, "values": {"filled_shells": {"Sc 3d": {"electrons_per_atom": 2.0, "centre_eV": -1.74, "lower_mark_eV": -4.3, "upper_mark_eV": -0.3}, "Cu 3d": {"electrons_per_atom": 9.7, "centre_eV": -3.25, "lower_mark_eV": -3.5, "upper_mark_eV": -2.8}, "Zn 3d": {"electrons_per_atom": 9.9, "centre_eV": -7.32, "lower_mark_eV": -7.4, "upper_mark_eV": -7.3}}, "states_at_the_fermi_level_per_eV_per_atom": 0.69, "mean_states_per_eV_per_atom_in_ranges_from_the_fermi_level": {"−1.5 to 0 eV": 0.66, "−0.3 to 0 eV": 0.64, "0 to 0.3 eV": 0.77, "0 to 1.5 eV": 0.86}, "shares_at_the_fermi_level_percent": {"Sc 3d": 66, "Cu 3d": 5, "the rest": 28}, "states_at_the_fermi_level_per_eV_per_atom_of_its_element": {"Sc 3d": 0.91, "Cu 3d": 0.14, "Zn 3d": 0.013}}, "ground_state": {"method": "r²SCAN", "program": "our DFT code", "energy_above_hull_meV_per_atom": 11, "magnetic_order": "none"}, "notes_on_the_results": {"notes": ["Within 1.5 eV of the Fermi level the density of states, per eV and atom and averaged over about 0.1 eV, is highest (1.52) at +0.45 eV. It stays above half of that from +0.18 to +0.62 eV. Within 1.5 eV of the Fermi level it is lowest (0.17) at +0.90 eV."]}, "run_times": {"this_property": ["Our DFT code, r²SCAN single point with density of states (4 atoms, 9×9×9 k-mesh, 17×17×17 k-mesh for the density of states): 11 s on 4 vCPUs (AMD EPYC)."]}}